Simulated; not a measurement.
{"formula": "Cu2ZnAl", "space_group": "P4/mmm", "property": "Bader charges", "method": {"name": "r²SCAN, with Bader's analysis of the density", "program": "our DFT code", "known_error": "In our tests on over 100 crystals, our DFT code's and VASP's mean charges of an element differed by 0.01 e in the median, and by about 0.3 e at most, in perchlorates, where our DFT code's match a calculation with all the electrons."}, "notes": ["A Bader charge is not an oxidation state: in a salt it's usually smaller, and in an alloy it also counts how the atoms share the space.", "Our own script averages the atoms' charges, and gives any maximum of the density on a bond between two like atoms of a non-metal or metalloid to those atoms.", "Electrons between the atoms, as in an electride, count as an atom's unless the density has a maximum there."], "structure": {"cell": {"a": 2.957, "c": 5.774}, "sites": [["Cu", "2g", 0, 0, 0.2505], ["Zn", "1c", 0.5, 0.5, 0], ["Al", "1d", 0.5, 0.5, 0.5]], "relaxed_in": "r²SCAN", "starting_structure": "a calculated one from the Alexandria database"}, "values": {"mean_charges_e": {"Cu": -0.84, "Zn": 0.13, "Al": 1.54}, "mean_basin_volumes_Å3": {"Cu": 15.2, "Zn": 12.4, "Al": 7.6}}, "ground_state": {"method": "r²SCAN", "program": "our DFT code", "energy_above_hull_meV_per_atom": 10, "magnetic_order": "none"}, "notes_on_the_results": {"notes": ["The remaining notes are on the crystal's structure and ground state.", "The crystal's relaxation began in space group Pmmm with 4 atoms in the primitive cell, and ended within 0.03 Å of the higher symmetry of space group P4/mmm."]}, "run_times": {"this_property": ["Our DFT code, r²SCAN single point with Bader charges (4 atoms, 3,872 k-points): 32 s on 4 vCPUs (Intel Xeon)."]}}